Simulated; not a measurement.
{"formula": "SrNiCuGa", "space_group": "R3m", "property": "Bader charges", "method": {"name": "r²SCAN, with Bader's analysis of the density", "program": "our DFT code", "known_error": "In our tests on over 100 crystals, our DFT code's and VASP's mean charges of an element differed by 0.01 e in the median, and by about 0.3 e at most, in perchlorates, where our DFT code's match a calculation with all the electrons."}, "notes": ["A Bader charge is not an oxidation state: in a salt it's usually smaller, and in an alloy it also counts how the atoms share the space.", "Our own script averages the atoms' charges, and gives any maximum of the density on a bond between two like atoms of a non-metal or metalloid to those atoms.", "Electrons between the atoms, as in an electride, count as an atom's unless the density has a maximum there."], "structure": {"cell": {"a": 4.188, "c": 15.805}, "sites": [["Sr", "3a", 0, 0, 0], ["Ni", "3a", 0, 0, 0.1865], ["Cu", "3a", 0, 0, 0.8129], ["Ga", "3a", 0, 0, 0.5076]], "relaxed_in": "r²SCAN", "starting_structure": "a calculated one from the Open Quantum Materials Database"}, "values": {"mean_charges_e": {"Sr": 1.34, "Ni": -0.65, "Cu": -0.49, "Ga": -0.21}, "mean_basin_volumes_Å3": {"Sr": 21.1, "Ni": 19.2, "Cu": 18.9, "Ga": 20.8}}, "ground_state": {"method": "r²SCAN", "program": "our DFT code", "energy_above_hull_meV_per_atom": 4, "magnetic_order": "none"}, "run_times": {"this_property": ["Our DFT code, r²SCAN single point with Bader charges (4 atoms, 2,560 k-points): 36 s on 4 vCPUs (AMD EPYC)."]}}